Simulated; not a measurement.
{"formula": "Cs4NaHg3F12", "space_group": "Im-3m", "property": "relaxed structure and formation energy", "method": {"name": "r²SCAN", "program": "dft", "known_error": "On oxides and halides in our tests, it missed measured formation enthalpies by 0.07 eV per atom and volumes by 1% on average. Its competing phases and elements may have used any of our builds. Put on one zero, their energies agreed within 0.13 meV per atom in nine of ten, but about one magnetic run in fifty ended in another state."}, "notes": ["A learned potential took the relaxation's first steps, and DFT finished it. No distortion of lower symmetry was looked for, except any that an order of spins or orbitals brings, so the crystal may be unstable against one.", "The values with spin–orbit coupling rest on a further run, with no atom moved and the spins started along c. All the others leave it out.", "The hull is built from a list of measured and predicted phases of these elements, in the same method. Most of those were relaxed by a learned potential and then loosely by DFT, which in a few left the potential's cell as it was.", "The states at the Fermi level are averaged over about 0.1 eV.", "A label such as F1 counts that element's sites, in the structure's order.", "The formation energy is relative to bcc Cs, bcc Na, solid Hg and F₂ molecules.", "Our list of phases has no other structure of this formula, so none was compared.", "Without a U, r²SCAN can turn an insulating oxide or halide with moments into a metal.", "r²SCAN can give a metal moments that are too large, or that the real one lacks, and can choose the wrong order."], "caution": "Some of these results are doubtful; see the notes after them.", "structure": {"cell": {"a": 9.09}, "sites": [["Cs", "8c", 0.25, 0.25, 0.25], ["Na", "2a", 0, 0, 0], ["Hg", "6b", 0, 0.5, 0.5], ["F", "12d", 0.25, 0, 0.5], ["F", "12e", 0.2595, 0, 0]], "relaxed_in": "r²SCAN", "before_relaxation": {"source": "a calculated one from the Alexandria database", "space_group": "Im-3m", "cell": {"a": 9.269}, "sites": [["Cs", "8c", 0.25, 0.25, 0.25], ["Na", "2a", 0, 0, 0], ["Hg", "6b", 0, 0.5, 0.5], ["F", "12d", 0.25, 0, 0.5], ["F", "12e", 0.2602, 0, 0]]}}, "values": {"formation_energy_eV_per_atom": -2.297, "energy_above_hull_meV_per_atom": 0, "cohesive_energy_eV_per_atom": 3.08, "band_gap_eV": 0.0, "states_at_fermi_level_per_eV_per_atom": 0.27, "unenhanced_sommerfeld_coefficient_mJ_per_K2_per_mol_of_atoms": 0.63, "density_g_per_cm3": 6.12, "volume_Å3_per_atom": 18.78, "magnetic_order": "ferromagnetic", "kind_of_order_is_decided_in_this_method": true, "net_moment_μB_per_formula_unit": 1.0, "formation_energy_with_spin_orbit_eV_per_atom": -2.294, "band_gap_with_spin_orbit_eV": 0.0, "states_at_fermi_level_with_spin_orbit_per_eV_per_atom": 0.29, "dimensions_of_bonding": 3, "is_polar": false, "nearest_neighbours_Å": {"Hg–F": 2.19, "Na–F": 2.36, "Cs–F": 3.21}, "neighbours": {"Cs": "12 F at 3.21 Å [CsF₁₂ cuboctahedron]", "Na": "6 F at 2.36 Å [NaF₆ octahedron]", "Hg": "6 F (2 at 2.19 and 4 at 2.27 Å) [HgF₆ octahedron]", "F1": "2 Hg at 2.27 Å (180° apart) and 4 Cs at 3.21 Å", "F2": "1 Hg at 2.19 Å, 1 Na at 2.36 Å and 4 Cs at 3.21 Å"}, "shortest_distances_of_other_pairs_Å": {"Cs–Na": 3.94, "Cs–Hg": 3.94}, "lowest_mixture_of_other_formulas": [{"formula": "Cs3NaHg2F9", "space_group": "P-3m1", "share_of_atoms": 0.75, "formation_energy_eV_per_atom": -2.321, "structure_is_from": "Alexandria"}, {"formula": "CsHgF3", "space_group": "Pm-3m", "share_of_atoms": 0.25, "formation_energy_eV_per_atom": -2.203, "structure_is_from": "the Materials Project"}], "energy_above_that_mixture_meV_per_atom": -6}, "notes_on_the_results": {"notes": ["Through its 6 F, Na shares corners with 6 Hg. Through its 6 F, Hg shares corners with 2 Na and 4 Hg (Hg–F–Hg 180°). That count leaves out Cs.", "The relaxed crystal is itself among the listed phases, one from Alexandria.", "Its Fermi level lies about 0.2 eV below a gap of about 2.5 eV, with 1 hole between them for every 20 atoms. A functional without exact exchange, or a high symmetry, can spread out a carrier that the real crystal traps."]}, "run_times": {"relaxation_and_ground_state": ["The learned potential PET-MAD, first guess at the structure, which DFT may not use (20 atoms): 18 s on 4 vCPUs (AMD EPYC).", "r²SCAN single point, 6 runs (20 atoms): from 7 s (3×3×3 k-mesh, spin-polarised) to 16 s (7×7×7 k-mesh) on 4 vCPUs (AMD EPYC), summing to 60 s.", "r²SCAN single point, 3 runs (spin-polarised): from 8 s to 12 s (both of those: 40 atoms, 32 k-points, light settings) on 16 vCPUs, summing to 32 s.", "r²SCAN relaxation (20 atoms, 5×5×5 k-mesh, spin-polarised, 5 steps): 10 s on 16 vCPUs (Intel Xeon).", "r²SCAN single point with band energies, 2 runs (20 atoms, 7×7×7 k-mesh, spin-polarised): 10 s (bands at 2 k-points) and 21 s (bands at 39 k-points) on 16 vCPUs (Intel Xeon).", "r²SCAN single point with density of states (20 atoms, 4×4×4 k-mesh, 8×8×8 k-mesh for the density of states, spin-polarised): 15 s on 16 vCPUs (Intel Xeon).", "r²SCAN+SOC single point with density of states (20 atoms, 4×4×4 k-mesh, 8×8×8 k-mesh for the density of states): 89 s on 16 vCPUs (Intel Xeon).", "Together these used 52 vCPU-minutes."]}}